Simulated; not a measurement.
{"formula": "HgCoCl4", "space_group": "P-42c", "property": "electric field gradients and quadrupole couplings", "method": {"name": "r²SCAN+U+rVV10 (U = 2.3 eV on Co)", "program": "dft", "known_error": "These runs use the DFT code's usual PAW data, as the ground state did."}, "notes": ["The gradients are for atoms at rest. Vzz is the tensor's principal value of largest size. A coupling is the size of eQVzz/h, for the isotope's tabulated quadrupole moment Q (Stone, IAEA, INDC(NDS)-0833, 2021).", "Spin–orbit coupling is left out, which can move the gradients at and beside Hg. In our tests it moved some heavy elements' by next to nothing, and Bi's in Bi₂Se₃ by over half.", "We haven't compared a gradient at Hg with measurement, so the known error doesn't cover it.", "The gradients are those of the magnetic state, whose order, uneven filling of the orbitals or slight distortion can give a site a gradient or an asymmetry that the structure's symmetry forbids. Where it makes a site's atoms differ, the largest is given. An NQR line leaves out the hyperfine field of that order, which would split it.", "The remaining notes are on the crystal's structure and ground state.", "In our tests on five chlorides and bromides, the gap in r²SCAN with a U was up to 1.5 eV too narrow.", "r²SCAN+U+rVV10 can choose the wrong magnetic order, or give one to a crystal that really has none."], "caution": "Some of these results are doubtful; see the notes after them.", "values": {"sites": {"Hg": {"Vzz_1e21_V_per_m2": -2.85, "asymmetry": 0.0, "Vzz_axis": "along c", "isotope": "201Hg", "quadrupole_coupling_size_MHz": 26.7, "highest_NQR_line_MHz": 13.3}, "Co": {"Vzz_1e21_V_per_m2": 0.87, "asymmetry": 0.87, "isotope": "59Co", "quadrupole_coupling_size_MHz": 8.86, "highest_NQR_line_MHz": 1.74}, "Cl": {"Vzz_1e21_V_per_m2": -12.8, "asymmetry": 0.85, "isotope": "35Cl", "quadrupole_coupling_size_MHz": 25.2, "highest_NQR_line_MHz": 14.0}}}, "structure": {"cell": {"a": 5.38, "c": 11.021}, "sites": [["Hg", "2e", 0, 0, 0], ["Co", "2b", 0.5, 0, 0.25], ["Cl", "8n", 0.2645, 0.2707, 0.6337]], "relaxed_in": "r²SCAN+U+rVV10 (U = 2.3 eV on Co)", "starting_structure": "a calculated one from the Alexandria database"}, "ground_state": {"method": "r²SCAN+U+rVV10", "program": "dft", "energy_above_hull_meV_per_atom": 80, "magnetic_order": "ferromagnetic", "kind_of_order_is_decided_in_this_method": false}, "notes_on_the_results": {"notes": ["Where the asymmetry is near 1, Vzz's sign and axis say little.", "The remaining notes are on the crystal's structure and ground state.", "The magnetic order is undecided, since the lowest states are too close to rank with confidence.", "The gap depends on the order: in r²SCAN+U+rVV10 and on the same k-points, another state, with opposed spins and no net moment, has a gap that is 0.19 eV wider.", "The electrons with a U may settle in several states, and this is the lowest that a search found in this cell."]}, "run_times": {"this_property": ["r²SCAN+U+rVV10 single point with electric field gradients (12 atoms, 128 k-points, spin-polarised): 49 s on 4 vCPUs (Intel Xeon)."]}}